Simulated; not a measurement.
{"formula": "Zn4BeS5", "space_group": "I-4m2", "property": "point defect", "of": {"defect": "interstitial S"}, "method": {"name": "HSE06 supercell at one k-point, with the atoms held where r²SCAN left them after a search in PBEsol, and corrected for its size", "program": "VASP 6.6.1, with our DFT code for the band gap and the permittivities, and pydefect 0.10.1 for the correction", "known_error": "This sort of defect wasn't checked systematically, but donors' levels deeper than 0.1 eV were 0.3 eV from measured ones on average, and anion vacancies' 0.5 eV."}, "notes": ["Charges from +2 to −2 were calculated, in a supercell of 90 atoms whose images lie 11.2 Å apart. There, at one mean-value k-point, away from Γ, VASP relaxed 18 defect structures with PBEsol, and then, with r²SCAN, the best at each charge that the defect held. A relaxation stops, often at its first step in the second functional, once it is predicted to gain under 4 meV more in the first or 8 meV in the second, and that gain is counted. One that runs out of steps may have up to 50 meV left. The size correction (after Kumagai and Oba) uses a static permittivity of 8.2 to 8.5 by axis.", "Each charge's spin was chosen at a k-point that splits degenerate levels, and in PBEsol unless another came close there, so a higher one may be the true one. Only its likeliest places were calculated, so a lower one may have been missed. Only the nearest neighbours are listed, so longer bonds may be left out.", "The remaining notes are on the crystal's structure and ground state.", "The gap in r²SCAN is typically 20 to 30% too narrow, by our tests."], "caution": "Some of these results are doubtful; see the notes after them.", "structure": {"cell": {"a": 3.726, "c": 26.625}, "sites": [["Zn", "4e", 0, 0, 0.1981], ["Zn", "4e", 0, 0, 0.4057], ["Be", "2a", 0, 0, 0], ["S", "2c", 0, 0.5, 0.25], ["S", "4f", 0, 0.5, 0.042], ["S", "4f", 0, 0.5, 0.6462]], "relaxed_in": "r²SCAN", "starting_structure": "a calculated one, made by putting other elements into a structure from the Materials Project or the Crystallography Open Database and relaxing it with the learned potential PET-OMat"}, "values": {"host_band_gap_eV": 3.75, "stable_charges": [2, 1, 0, -1, -2], "transition_levels": [{"charges": "+2/+1", "above_valence_band_eV": 0.54, "below_conduction_band_eV": 3.22}, {"charges": "+1/0", "above_valence_band_eV": 1.15, "below_conduction_band_eV": 2.61}, {"charges": "0/-1", "above_valence_band_eV": 3.05, "below_conduction_band_eV": 0.7}, {"charges": "-1/-2", "above_valence_band_eV": 3.18, "below_conduction_band_eV": 0.58}]}, "ground_state": {"method": "r²SCAN", "program": "our DFT code", "energy_above_hull_meV_per_atom": 22, "magnetic_order": "none"}, "notes_on_the_results": {"notes": ["VASP then ran HSE06 on five of the defect's structures and on the perfect cell, with the atoms held. Those are the states that were stable in r²SCAN or might become so, and the hybrid hasn't tested any other charge. The valence-band top is the perfect cell's highest level, moved by r²SCAN's step from its k-point to the true top, and the gap of 3.8 eV is HSE06's by our DFT code.", "As the Fermi level rises through the gap, the defect's charge goes from +2 to +1, then 0, then −1, then −2. (+2/+1) lies 0.54 eV above the valence-band top and 3.22 eV below the conduction-band bottom. (+1/0) lies 1.15 eV above the valence-band top and 2.61 eV below the conduction-band bottom. (0/−1) lies 3.05 eV above the valence-band top and 0.70 eV below the conduction-band bottom. (−1/−2) lies 3.18 eV above the valence-band top and 0.58 eV below the conduction-band bottom.", "Counting from the valence-band top, the study from r²SCAN's energies, in the same gap, has (+2/+1) at 0.43 eV; (+1/0) at 1.12 eV; (0/−1) at 3.12 eV; (−1/−2) at 3.26 eV.", "At a charge of −2, it has 1 Be at 2.01 Å and 4 Zn at 2.44 to 2.48 Å. At a charge of −1, with one unpaired electron and 71% of the atoms' spin on two S, it has 1 Be at 1.96 Å and 2 Zn at 2.35 to 2.56 Å, and one S atom has moved 1.0 Å away from it. At a charge of 0, it has 1 Be at 1.91 Å and 1 S at 2.30 Å. At a charge of +1, with one unpaired electron and 83% of the atoms' spin on three S, it has 1 Be at 1.98 Å and 2 S at 2.23 Å, and one Be atom has moved 0.8 Å away from it. At a charge of +2, it has 1 Be at 2.02 Å and 2 S at 2.09 Å, and one Be atom has moved 1.0 Å away from it.", "Not every starting structure settled in the search for a distortion that traps a hole at a charge of −2, so a lower state at a charge of −1 may have been missed.", "The charge −1 is stable by only 0.07 eV, which is within this method's error, so it may not be stable at all. HSE06 often makes so wide a gap too narrow, by a few tenths of an eV or, in the widest, by over 2 eV, so levels may lie further from one edge or both than is given, and one just inside the true gap may be missed."]}, "run_times": {"this_property": ["Our DFT code, r²SCAN single point (10 atoms, 49 k-points): 4 s on 4 vCPUs (Intel Xeon 6975P-C).", "Our DFT code, HSE06 single point with band energies (10 atoms, 25 k-points, bands at 3 k-points): 27 s on 16 vCPUs (AMD EPYC).", "Our DFT code, r²SCAN single point with band energies (10 atoms, 144 k-points, bands at 4 k-points): 11 s on 4 vCPUs (AMD EPYC).", "Our DFT code, r²SCAN DFPT Γ-point phonons, permittivity and Born charges with their ground state (10 atoms, 49 k-points, further k-points of its own for the field's response): 24 s on 16 vCPUs (AMD EPYC).", "pydefect, finite-size charge corrections, 30 runs: 2 to 6 s each on 4 vCPUs, summing to 87 s.", "Its runs, timed or not, include those on the perfect crystal, and the semilocal search for the defect's structures."]}}